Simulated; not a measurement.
{"molecule": "TiMeCl3", "what": "How trichloro(methyl)titanium ionises, takes up an electron and breaks into ions, in the gas", "formula": "CH3Cl3Ti", "ligands": {"Me": "methyl"}, "about": "Each species is calculated as one molecule in vacuum, in its lowest form found. Molecules are chosen to fill series, and some have never been made.", "series": ["The ions of MMeCl3, in the gas", "The ions of TiCl3X, in the gas", "The ions of TiMe₄₋ₙClₙ, in the gas", "The ions of TiMeClₙ, in the gas", "Ions by the loss of Me from MMeCl3, in the gas", "Ions by the loss of X from TiCl3X, in the gas", "Ions by the loss of Me from TiMeClₙ, in the gas", "Ions by the loss of Cl from MMeCl3, in the gas", "Ions by the loss of Cl from TiCl3X, in the gas", "Ions by the loss of Cl from TiMeClₙ, in the gas"], "method": {"program": "PySCF 2.15.1, with density fitting. Our own code converges most of its orbitals, by direct minimisation, moves the atoms, and does some of its sums in a faster order.", "structures": "Relaxed in ωB97X-D3(BJ) and def2-TZVP (def2-SVP on C and H past 12 atoms), with core potentials beyond Kr, and with diffuse s and p functions for an anion. Differences of its forces gave the harmonic vibrations. Hirshfeld's charges and spins rest on spherical, spin-restricted Hartree–Fock atoms in their ground configurations, with fractional fillings.", "search": "A neutral's shapes, conformers and spins were searched with the learned potential OrbMol-v2, and then with DFT. Each ion was relaxed in its likely spins, first in def2-SVP, from the neutral's structure, from forms that the potential proposed and, with up to 8 atoms, from stretched and bent ones. It's the lowest form that any start reached, even if its bonds changed. Other isomers weren't searched for, and may lie lower.", "energies": "Differences of single points on those structures, with all electrons and scalar relativity (X2C), in x2c-TZVPPall with diffuse s, p and d functions (on H, x2c-TZVPall with a diffuse s). Each electronic state is the lowest found in ωB97X-D3(BJ), and the other methods start from it. Open shells are unrestricted, and so is a singlet where that was found to lower it. The main method is ωB97M-V, whose VV10 term is added after convergence, and B2GP-PLYP is a double hybrid. Each species has the spin that is lowest in ωB97M-V, unless all three other functionals put another lower. PBE0, and r²SCAN more so, tend to spread a hole or an extra electron too widely, which makes such ions too stable. An anion counts only if it holds its electron, in ωB97M-V and at its own structure, since the energy of one that doesn't depends on the basis.", "CCSD(T)": "On BHandHLYP's determinant of the same state, in x2c-QZVPPall with diffuse s to f functions (on H, x2c-TZVPPall with diffuse s and p). The empty orbitals are cut to the natural ones with fillings over about 10⁻⁴, and MP2 adds the rest. The valence is correlated, with the outer core of groups 1 to 12 and the filled d shell of groups 13 and 14. It isn't extrapolated to a complete basis.", "shared_terms": "Every method's value includes the same spin–orbit shift, from two-component X2C with Boettger's screening, in a split-valence basis, with 30% exact and 70% non-collinear Slater exchange, whose spin part is scaled where a transition metal's spin would otherwise change. In tests that scaling itself lowered a state by up to 0.14 eV (2% of an ionisation energy), and which states had it isn't recorded. The shift can also miss much of a degenerate level's lowering, which matters most in small radicals of heavy metals. Adiabatic values and thresholds are for 0 K, with the same unscaled zero-point energies. Vertical ones have none. An affinity is positive where the anion lies below the neutral.", "neutrals_whose_search_was_refined_in_PBE0-D3(BJ)_in_dft": ["TiMeCl3", "TiCl3", "CH3", "TiMeCl2"]}, "checks_against_measurements": ["On 24 measured vertical ionisation energies of transition metals' compounds (d⁰ and d¹⁰ halides and oxides, metallocenes and two carbonyls), ωB97M-V is off by a mean of 0.22 eV (2.3%), which passes the limit of 5% that was set beforehand, as do its trends. It had no case like this one, so this counts as unchecked.", "On 23 measured adiabatic ionisation energies of transition metals' compounds (small oxides, carbonyls, Cp compounds and three monofluorides), ωB97M-V is off by a mean of 0.22 eV (2.9%), which passes the limit of 5% that was set beforehand, as do its trends. It had no case like this one, so this counts as unchecked.", "On 36 measured adiabatic electron affinities of transition metals' compounds (mostly oxides and carbonyls, with only two halides), ωB97M-V is off by a mean of 0.20 eV (9.8%), which passes the limit of 12% that was set beforehand, as do its trends. It had no case like this one, so this counts as unchecked.", "On 14 measured vertical detachment energies (two thirds of them of metal halides' closed-shell anions), ωB97M-V is off by a mean of 0.13 eV (2.7%), but that is too few to judge. It gave no value for 1 more. Its mean signed error is -2.0%, and its largest is 0.22 eV. Its differences between related molecules are 17% off, and 5 of the 5 that are clearly not zero have the right sign. The other methods' mean errors are PBE0-D3(BJ) 11.1% on 14, r²SCAN-D4 15.0% on 14, B2GP-PLYP-D3(BJ) 5.4% on 14, CCSD(T) 1.2% on 14.", "On 16 measured thresholds of dissociative ionisation (of halomethanes, three hydrides and three carbonyls), ωB97M-V is off by a mean of 0.25 eV (2.1%), which passes the limit of 3% that was set beforehand, as do its trends. It had no case like this one, so this counts as unchecked.", "Vertical affinities and the other thresholds have no check of their own."], "check_of_the_search": "120 of these molecules, of up to 25 atoms, were drawn at random and calculated again from other starts, with twice the search. Of 63 main-group ones, 59 kept their ionisation energies and adiabatic affinity within 0.05 eV (about 0.5% of an ionisation energy), and in 1 a value changed by over 0.2 eV or only one search found the ion. Of 57 with a transition metal, 54 kept their ionisation energies and adiabatic affinity within 0.05 eV (about 0.5% of an ionisation energy), and in none a value changed by over 0.2 eV or only one search found the ion.", "check_in_a_second_code": "Psi4 1.11 repeated ωB97M-V's single points for 56 small molecules drawn at random, from its own first guess and with no search for the electronic state. Of 99 adiabatic ionisation energies and affinities, 88 agree within 0.02 eV (about 0.2% of an ionisation energy, or 1% of an affinity), and 9 differ by over 0.1 eV. In 8 of those Psi4's total energies are the higher, as they would be if it stopped in a higher state. The median difference is 0.3 meV. ", "doubts": ["Some of these results are doubtful; see the notes after them."], "ionisation": {"vertical_ionisation_energy": {"eV": {"ωB97M-V": 10.9, "PBE0-D3(BJ)": 10.69, "r²SCAN-D4": 10.49, "B2GP-PLYP-D3(BJ)": 10.64, "CCSD(T)": 10.77}, "agreement": "They agree on its sign, and span 0.41 eV (4% of ωB97M-V's).", "of_which_eV": {"spin–orbit": 0.0}}, "adiabatic_ionisation_energy": {"eV": {"ωB97M-V": 9.96, "PBE0-D3(BJ)": 9.79, "r²SCAN-D4": 9.64, "B2GP-PLYP-D3(BJ)": 9.74, "CCSD(T)": 9.88}, "agreement": "They agree on its sign, and span 0.32 eV (3% of ωB97M-V's).", "of_which_eV": {"zero-point": -0.06, "spin–orbit": 0.0}}, "the_ion's_relaxation_from_the_neutral's_structure_in_ωB97M-V_eV": -0.88, "the_orbital_that_is_emptied_in_ωB97M-V": {"percent_on": {"C 2p": 61, "Ti 3d": 26, "H 1s": 4}, "rms_radius_Å": 1.3, "without_that_electron_it_is_a": "doublet"}}, "attachment": {"vertical_electron_affinity": {"eV": {"ωB97M-V": 1.88, "PBE0-D3(BJ)": 1.73, "r²SCAN-D4": 1.39, "B2GP-PLYP-D3(BJ)": 1.57, "CCSD(T)": 1.66}, "agreement": "They agree on its sign, and span 0.49 eV (26% of ωB97M-V's).", "of_which_eV": {"spin–orbit": 0.0}}, "adiabatic_electron_affinity": {"eV": {"ωB97M-V": 2.46, "PBE0-D3(BJ)": 2.25, "r²SCAN-D4": 1.91, "B2GP-PLYP-D3(BJ)": 2.12, "CCSD(T)": 2.17}, "agreement": "They agree on its sign, and span 0.55 eV (22% of ωB97M-V's).", "of_which_eV": {"zero-point": 0.05, "spin–orbit": 0.0}}, "anion's_vertical_detachment_energy": {"eV": {"ωB97M-V": 2.9, "PBE0-D3(BJ)": 2.68, "r²SCAN-D4": 2.27, "B2GP-PLYP-D3(BJ)": 2.53, "CCSD(T)": 2.61}, "agreement": "They agree on its sign, and span 0.63 eV (22% of ωB97M-V's).", "of_which_eV": {"spin–orbit": 0.0}}, "the_ion's_relaxation_from_the_neutral's_structure_in_ωB97M-V_eV": -0.53, "the_extra_electron's_orbital_in_the_relaxed_anion_in_ωB97M-V": {"percent_on": {"Ti 3d": 78, "Cl 3p": 13, "beyond the free atoms' filled and partly filled shells": 8}, "rms_radius_Å": 1.2, "without_that_electron_it_is_a": "singlet"}}, "breaking": {"a_threshold_is": "The least energy that an electron has to bring, for two parts at rest in their lowest forms. An ion can appear later than that, since no barrier or rate of breaking is calculated, and attachment happens only at the molecule's resonances, which aren't calculated either. A negative threshold means that the step gives out energy. To break a bond into neutrals or an ion pair, an electron usually has to excite the molecule first, which can take several eV more than the energy given. Only the breaks that are listed were calculated, and another, such as one within a ligand or the loss of H2 or HX, may need less.", "breaks": [{"parts": [{"species": "TiCl3", "name": "titanium trichloride", "spins": {"TiCl3": "doublet", "TiCl3⁺": "singlet", "TiCl3⁻": "triplet"}, "in_ωB97M-V_eV": {"adiabatic ionisation energy": 9.18, "adiabatic electron affinity": 2.18}}, {"species": "CH3", "name": "methyl radical", "spins": {"CH3": "doublet", "CH3⁺": "singlet", "CH3⁻": "singlet"}, "in_ωB97M-V_eV": {"adiabatic ionisation energy": 9.74, "adiabatic electron affinity": 0.05}}], "thresholds": [{"bond dissociation energy at 0 K": "TiMeCl3 → TiCl3 + CH3", "eV": {"ωB97M-V": 2.11, "PBE0-D3(BJ)": 2.16, "r²SCAN-D4": 2.29, "B2GP-PLYP-D3(BJ)": 2.31, "CCSD(T)": 2.37}, "agreement": "They agree on its sign, and span 0.26 eV (12% of ωB97M-V's).", "of_which_eV": {"zero-point": -0.16, "spin–orbit": 0.0}}, {"dissociative ionisation": "e⁻ + TiMeCl3 → TiCl3⁺ + CH3 + 2 e⁻", "eV": {"ωB97M-V": 11.29, "PBE0-D3(BJ)": 11.14, "r²SCAN-D4": 10.96, "B2GP-PLYP-D3(BJ)": 11.07, "CCSD(T)": 11.22}, "agreement": "They agree on its sign, and span 0.33 eV (3% of ωB97M-V's).", "of_which_eV": {"zero-point": -0.14, "spin–orbit": 0.0}, "dissociation_energy_of_TiMeCl3⁺_into_these_in_ωB97M-V_eV": 1.32}, {"dissociative ionisation": "e⁻ + TiMeCl3 → TiCl3 + CH3⁺ + 2 e⁻", "eV": {"ωB97M-V": 11.84, "PBE0-D3(BJ)": 12.16, "r²SCAN-D4": 12.45, "B2GP-PLYP-D3(BJ)": 12.09, "CCSD(T)": 12.18}, "agreement": "They agree on its sign, and span 0.61 eV (5% of ωB97M-V's).", "of_which_eV": {"zero-point": -0.12, "spin–orbit": 0.0}, "dissociation_energy_of_TiMeCl3⁺_into_these_in_ωB97M-V_eV": 1.88}, {"dissociative attachment": "e⁻ + TiMeCl3 → TiCl3⁻ + CH3", "eV": {"ωB97M-V": -0.07, "PBE0-D3(BJ)": 0.13, "r²SCAN-D4": 0.46, "B2GP-PLYP-D3(BJ)": 0.31, "CCSD(T)": 0.41}, "agreement": "They disagree on its sign, and span 0.53 eV (757% of ωB97M-V's).", "of_which_eV": {"zero-point": -0.18, "spin–orbit": 0.0}, "dissociation_energy_of_TiMeCl3⁻_into_these_in_ωB97M-V_eV": 2.39}, {"dissociative attachment": "e⁻ + TiMeCl3 → TiCl3 + CH3⁻", "eV": {"ωB97M-V": 2.06, "PBE0-D3(BJ)": 2.24, "r²SCAN-D4": 2.42, "B2GP-PLYP-D3(BJ)": 2.36, "CCSD(T)": 2.31}, "agreement": "They agree on its sign, and span 0.36 eV (17% of ωB97M-V's).", "of_which_eV": {"zero-point": -0.19, "spin–orbit": 0.0}, "dissociation_energy_of_TiMeCl3⁻_into_these_in_ωB97M-V_eV": 4.52}, {"ion pair": "e⁻ + TiMeCl3 → TiCl3⁻ + CH3⁺ + e⁻", "eV": {"ωB97M-V": 9.67, "PBE0-D3(BJ)": 10.12, "r²SCAN-D4": 10.61, "B2GP-PLYP-D3(BJ)": 10.09, "CCSD(T)": 10.22}, "agreement": "They agree on its sign, and span 0.94 eV (10% of ωB97M-V's).", "of_which_eV": {"zero-point": -0.14, "spin–orbit": 0.0}}]}, {"parts": [{"species": "TiMeCl2", "name": "dichloro(methyl)titanium", "spins": {"TiMeCl2": "doublet", "TiMeCl2⁺": "singlet", "TiMeCl2⁻": "triplet"}, "in_ωB97M-V_eV": {"adiabatic ionisation energy": 8.41, "adiabatic electron affinity": 1.61}}, {"species": "Cl", "name": "chlorine atom", "spins": {"Cl": "doublet", "Cl⁺": "triplet", "Cl⁻": "singlet"}, "in_ωB97M-V_eV": {"adiabatic ionisation energy": 12.99, "adiabatic electron affinity": 3.59}}], "thresholds": [{"bond dissociation energy at 0 K": "TiMeCl3 → TiMeCl2 + Cl", "eV": {"ωB97M-V": 4.03, "PBE0-D3(BJ)": 4.16, "r²SCAN-D4": 4.48, "B2GP-PLYP-D3(BJ)": 4.33, "CCSD(T)": 4.33}, "agreement": "They agree on its sign, and span 0.45 eV (11% of ωB97M-V's).", "of_which_eV": {"zero-point": -0.09, "spin–orbit": -0.04}}, {"dissociative ionisation": "e⁻ + TiMeCl3 → TiMeCl2⁺ + Cl + 2 e⁻", "eV": {"ωB97M-V": 12.43, "PBE0-D3(BJ)": 12.4, "r²SCAN-D4": 12.47, "B2GP-PLYP-D3(BJ)": 12.48, "CCSD(T)": 12.51}, "agreement": "They agree on its sign, and span 0.11 eV (1% of ωB97M-V's).", "of_which_eV": {"zero-point": -0.05, "spin–orbit": -0.04}, "dissociation_energy_of_TiMeCl3⁺_into_these_in_ωB97M-V_eV": 2.47}, {"dissociative ionisation": "e⁻ + TiMeCl3 → TiMeCl2 + Cl⁺ + 2 e⁻", "eV": {"ωB97M-V": 17.01, "PBE0-D3(BJ)": 17.13, "r²SCAN-D4": 17.51, "B2GP-PLYP-D3(BJ)": 17.22, "CCSD(T)": 17.24}, "agreement": "They agree on its sign, and span 0.50 eV (3% of ωB97M-V's).", "of_which_eV": {"zero-point": -0.09, "spin–orbit": -0.01}, "dissociation_energy_of_TiMeCl3⁺_into_these_in_ωB97M-V_eV": 7.05}, {"dissociative attachment": "e⁻ + TiMeCl3 → TiMeCl2⁻ + Cl", "eV": {"ωB97M-V": 2.41, "PBE0-D3(BJ)": 2.64, "r²SCAN-D4": 3.1, "B2GP-PLYP-D3(BJ)": 2.86, "CCSD(T)": 2.88}, "agreement": "They agree on its sign, and span 0.69 eV (29% of ωB97M-V's).", "of_which_eV": {"zero-point": -0.11, "spin–orbit": -0.04}, "dissociation_energy_of_TiMeCl3⁻_into_these_in_ωB97M-V_eV": 4.88}, {"dissociative attachment": "e⁻ + TiMeCl3 → TiMeCl2 + Cl⁻", "eV": {"ωB97M-V": 0.44, "PBE0-D3(BJ)": 0.64, "r²SCAN-D4": 0.91, "B2GP-PLYP-D3(BJ)": 0.82, "CCSD(T)": 0.81}, "agreement": "They agree on its sign, and span 0.47 eV (107% of ωB97M-V's).", "of_which_eV": {"zero-point": -0.09, "spin–orbit": 0.0}, "dissociation_energy_of_TiMeCl3⁻_into_these_in_ωB97M-V_eV": 2.9}, {"ion pair": "e⁻ + TiMeCl3 → TiMeCl2⁺ + Cl⁻ + e⁻", "eV": {"ωB97M-V": 8.85, "PBE0-D3(BJ)": 8.88, "r²SCAN-D4": 8.9, "B2GP-PLYP-D3(BJ)": 8.98, "CCSD(T)": 8.99}, "agreement": "They agree on its sign, and span 0.14 eV (2% of ωB97M-V's).", "of_which_eV": {"zero-point": -0.05, "spin–orbit": 0.0}}]}], "notes": ["In ωB97M-V the lowest dissociative ionisation here is e⁻ + TiMeCl3 → TiCl3⁺ + CH3 + 2 e⁻, at 11.29 eV. It's the lowest in the other methods too.", "In ωB97M-V the lowest dissociative attachment here is e⁻ + TiMeCl3 → TiCl3⁻ + CH3, at -0.07 eV. It's the lowest in the other methods too."]}, "structures": [{"species": "TiMeCl3", "spin": "singlet", "in_ωB97X-D3(BJ)": {"parts": [{"part": "Ti", "count": 1, "Hirshfeld_charge_e": 0.45}, {"part": "Me", "count": 1, "distances_Å": {"Ti–C": 2.015}, "Hirshfeld_charge_e": -0.05}, {"part": "Cl", "count": 3, "distances_Å": {"Ti–Cl": 2.175}, "Hirshfeld_charge_e": -0.13}], "angles_degrees": {"C–Ti–Cl": [105], "Cl–Ti–Cl": [114]}, "zero_point_energy_eV": 1.075, "harmonic_wavenumbers_cm⁻¹": "111 112 130 154 156 161 407 484 484 582 582 582 1190 1417 1417 3050 3159 3159", "atoms_Å": "Ti 0.000 0.000 0.000; C -1.199 0.602 1.504; H -1.746 -0.268 1.877; H -1.891 1.352 1.113; H -0.575 1.030 2.293; Cl 1.017 1.808 -0.652; Cl 1.322 -1.471 0.904; Cl -1.356 -0.832 -1.483"}}, {"species": "TiMeCl3⁺", "spin": "doublet", "⟨S²⟩_in_ωB97M-V": 0.75, "starts_relaxed": {"by the learned potential": 20, "by DFT": 8}, "in_ωB97X-D3(BJ)": {"parts": [{"part": "Ti", "count": 1, "Hirshfeld_charge_e": 0.56, "Hirshfeld_spin": 0.28}, {"part": "Me", "count": 1, "distances_Å": {"Ti–C": 2.362}, "Hirshfeld_charge_e": 0.38, "Hirshfeld_spin": 0.74}, {"part": "Cl", "count": 3, "distances_Å": {"Ti–Cl": 2.112}, "Hirshfeld_charge_e": 0.02, "Hirshfeld_spin": -0.01}], "angles_degrees": {"C–Ti–Cl": [104], "Cl–Ti–Cl": [114]}, "zero_point_energy_eV": 1.017, "harmonic_wavenumbers_cm⁻¹": "88 90 102 104 127 128 242 243 309 466 579 580 1052 1390 1390 3052 3229 3230", "atoms_Å": "Ti 0.000 0.000 0.000; C -1.411 0.704 1.758; H -1.833 -0.281 1.959; H -1.986 1.414 1.163; H -0.608 1.076 2.395; Cl 0.974 1.769 -0.618; Cl 1.276 -1.424 0.897; Cl -1.329 -0.806 -1.429"}}, {"species": "TiMeCl3⁻", "spin": "doublet", "⟨S²⟩_in_ωB97M-V": 0.75, "starts_relaxed": {"by the learned potential": 20, "by DFT": 8}, "in_ωB97X-D3(BJ)": {"parts": [{"part": "Ti", "count": 1, "Hirshfeld_charge_e": 0.28, "Hirshfeld_spin": 0.91}, {"part": "Me", "count": 1, "distances_Å": {"Ti–C": 2.102}, "Hirshfeld_charge_e": -0.27, "Hirshfeld_spin": 0.01}, {"part": "Cl", "count": 3, "distances_Å": {"Ti–Cl": 2.309}, "Hirshfeld_charge_e": -0.34, "Hirshfeld_spin": 0.03}], "angles_degrees": {"C–Ti–Cl": [102, 108, 109], "Cl–Ti–Cl": [108, 115]}, "zero_point_energy_eV": 1.024, "harmonic_wavenumbers_cm⁻¹": "39 96 106 109 129 152 324 376 393 490 506 551 1156 1435 1445 3010 3091 3102", "atoms_Å": "Ti 0.000 0.000 0.000; C -1.326 0.496 1.554; H -1.853 -0.381 1.947; H -2.065 1.247 1.251; H -0.711 0.920 2.360; Cl 1.114 1.923 -0.627; Cl 1.562 -1.495 0.811; Cl -1.429 -0.873 -1.580"}}], "notes_on_the_results": {"doubts": ["ωB97M-V is 0.55 eV from CCSD(T) for e⁻ + TiMeCl3 → TiCl3⁻ + CH3⁺ + e⁻ (and over 0.35 eV for 3 more thresholds), so the main value is unsure.", "CCSD(T) is unsure, since its triples move it by 0.84 eV for e⁻ + TiMeCl3 → TiCl3⁻ + CH3⁺ + e⁻ (and over 0.6 eV for 3 more thresholds)."]}, "run_times": ["ωB97X-D3(BJ) relaxations of a neutral species, with its vibrations, and its single points in four functionals and with spin–orbit coupling, and its ions at that structure, its Hartree–Fock orbitals and its dipole in small fields, in PySCF, 5 runs (1 to 8 atoms): 20 to 952 s each on 4 vCPUs (AMD EPYC, Intel Xeon).", "CCSD(T) in a quadruple-zeta basis, in PySCF, 18 runs (4 to 8 atoms): 82 to 2,734 s each on 16 vCPUs (AMD EPYC, Intel Xeon).", "search over the ions' shapes, conformers and spins, with the learned potential OrbMol-v2, 4 runs (4 to 8 atoms): 21 to 27 s each on 4 vCPUs (AMD EPYC).", "ωB97X-D3(BJ) relaxations of a cation, with its vibrations, and its single points in four functionals and with spin–orbit coupling, in PySCF, 5 runs (1 to 8 atoms): 14 to 1,713 s each on 4 vCPUs (AMD EPYC).", "ωB97X-D3(BJ) relaxations of an anion, with its vibrations, and its single points in four functionals and with spin–orbit coupling, in PySCF, 5 runs (1 to 8 atoms): 13 to 1,485 s each on 4 vCPUs (AMD EPYC).", "CCSD(T) in a quadruple-zeta basis, in PySCF, 6 runs (1 to 4 atoms): 6 to 14 s each on 4 vCPUs (AMD EPYC)."]}